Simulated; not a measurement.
{"formula": "KMnF3", "space_group": "Pm-3m", "property": "effective masses", "method": {"name": "r²SCAN+U without spin–orbit coupling or phonons, as the bare bands' conductivity masses, averaged over each edge's carriers at 300 K", "program": "The DFT code and BoltzTraP2 26.3.1"}, "notes": ["The distance to the next band is the least at one k-point, among the states within 0.1 eV of the edge.", "The moments are held in their order, which a real crystal may have lost at 300 K. Another order, even of nearly the same energy, can halve or double a heavy mass.", "These masses can depend strongly on the U, and with the same U two codes differed by a quarter in one of our tests. Real carriers in such a crystal may hop as small polarons, which are left out.", "The remaining notes are on the crystal's structure and ground state.", "In our tests on five chlorides and bromides, the gap in r²SCAN with a U was up to 1.5 eV too narrow. We have tested no fluoride, whose gap may be several eV too narrow.", "r²SCAN+U can choose the wrong magnetic order, or give one to a crystal that really has none."], "caution": "Some of these results are doubtful; see the notes after them.", "values": {"electron_mass_mₑ": 0.53, "electron_density_of_states_mass_mₑ": 0.52, "effective_density_of_conduction_states_at_300_K_per_cm3": 9.5e+18, "distance_to_the_next_conduction_band_of_its_spin_eV": 1.6, "hole_mass_mₑ": 10, "hole_density_of_states_mass_mₑ": 35, "effective_density_of_valence_states_at_300_K_per_cm3": 5.2e+21, "distance_to_the_next_valence_band_of_its_spin_eV": 0.0}, "structure": {"cell": {"a": 4.197}, "sites": [["K", "1a", 0, 0, 0], ["Mn", "1b", 0.5, 0.5, 0.5], ["F", "3c", 0, 0.5, 0.5]], "relaxed_in": "r²SCAN+U (U = 1.7 eV on Mn)", "starting_structure": "a measured one from the Crystallography Open Database"}, "ground_state": {"method": "r²SCAN+U", "program": "dft", "energy_above_hull_meV_per_atom": 0, "magnetic_order": "antiferromagnetic"}, "notes_on_the_results": {"notes": ["Two bands of one spin meet at the valence top.", "The magnetic cell is twice as large as the crystal's primitive cell. That folds the bands, so the next band can be the same one, brought from another wavevector."], "on_the_method": {"known_error": "We have no test on magnets or on bands as narrow as its holes', whose masses depend strongly on the functional and the U, and whose real carriers often hop as small polarons."}}, "run_times": {"this_property": ["r²SCAN+U single point with band energies, 2 runs (10 atoms, 7×7×7 k-mesh, spin-polarised): 7 s (bands at 1 k-point) and 9 s (bands at 20 k-points) on 4 vCPUs (AMD EPYC).", "r²SCAN+U single point with band energies, 4 runs (10 atoms, 7×7×7 k-mesh, spin-polarised): from 9 s (bands at 123 k-points) to 16 s (bands at 320 k-points) on 16 vCPUs, summing to 46 s.", "BoltzTraP2, band interpolation and Boltzmann transport (10 atoms, 6 bands, 171 irreducible k-points): 7 s on 4 vCPUs (AMD EPYC).", "Together these used 14 vCPU-minutes."]}}